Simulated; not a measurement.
{"formula": "CuSiP2", "space_group": "I-42d", "property": "plasma frequency and Fermi velocity", "method": {"name": "r²SCAN", "program": "The DFT code and BoltzTraP2 26.3.1", "known_error": "In our tests on 28 metals, its plasma frequencies missed the measured ones by 13% in the median and were mostly too high, most of all in the magnets Fe and FeSn, at 1.7 and 2.6 times the measured."}, "notes": ["BoltzTraP2 interpolated the bands from 153 irreducible k-points. The sums over the Fermi surface are at 300 K, without spin–orbit coupling. The plasma frequency is Drude's, unscreened. All electrons are taken to have one mean free path λ, which isn't calculated. Correlations that make electrons heavier are left out."], "values": {"plasma_frequency_eV": 3.89, "rms_fermi_velocity_1e5_m_per_s": 4.08, "resistivity_times_mean_free_path_1e-16_ohm_m2": 15.2, "lowest_plasma_frequency_eV": 3.77, "highest_plasma_frequency_eV": 4.13, "resistivity_times_mean_free_path_along_best_axis_1e-16_ohm_m2": 14.4, "resistivity_times_mean_free_path_along_worst_axis_1e-16_ohm_m2": 15.6}, "structure": {"cell": {"a": 5.259, "c": 10.255}, "sites": [["Cu", "4a", 0, 0, 0], ["Si", "4b", 0, 0, 0.5], ["P", "8d", 0.2485, 0.25, 0.125]], "relaxed_in": "r²SCAN", "starting_structure": "a calculated one from the Alexandria database"}, "ground_state": {"method": "r²SCAN", "program": "dft", "energy_above_hull_meV_per_atom": 68, "magnetic_order": "none"}, "notes_on_the_results": {"notes": ["The plasma frequency is 3.77 eV in the ab plane and 4.13 along c, with a root mean square of 3.89. On their own k-mesh, these sums have 0.62 states per eV and atom at the Fermi level.", "The resistivity times λ is 15.6 × 10⁻¹⁶ Ω m² in the ab plane and 14.4 along c, with a harmonic mean of 15.2."]}, "run_times": {"this_property": ["r²SCAN single point with band energies, 2 runs (8 atoms, 400 k-points): 17 s (bands at 66 k-points) and 20 s (bands at 153 k-points) on 4 vCPUs (AMD EPYC).", "r²SCAN single point with band energies (8 atoms, 400 k-points, bands at 320 k-points): 15 s on 16 vCPUs (Intel Xeon).", "BoltzTraP2, band interpolation and Boltzmann transport, 2 runs (8 atoms, 4 bands): 6 s (66 irreducible k-points) and 6 s (153 irreducible k-points) on 4 vCPUs (AMD EPYC).", "Together these used 7.3 vCPU-minutes."]}}